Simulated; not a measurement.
{"formula": "CsK2InAs2", "space_group": "Ibam", "property": "relaxed structure and formation energy", "method": {"name": "r²SCAN+rVV10", "program": "dft"}, "notes": ["A learned potential took the relaxation's first steps, and DFT finished it. No distortion of lower symmetry was looked for, except any that an order of spins or orbitals brings, so the crystal may be unstable against one.", "The hull is built from a list of measured and predicted phases of these elements, in the same method. Most of those were relaxed by a learned potential and then loosely by DFT, which in a few left the potential's cell as it was.", "The formation energy is relative to bcc Cs, bcc K, fcc In and grey As.", "Our list of phases has no other structure of this formula, so none was compared."], "caution": "Some of these results are doubtful; see the notes after them.", "values": {"formation_energy_eV_per_atom": -0.581, "energy_above_hull_meV_per_atom": 51, "cohesive_energy_eV_per_atom": 2.48, "band_gap_eV": 0.77, "gap_is_direct": true, "least_direct_gap_eV": 0.77, "density_g_per_cm3": 3.65, "volume_Å3_per_atom": 36.05, "magnetic_order": "none", "dimensions_of_bonding": 3, "is_polar": false, "nearest_neighbours_Å": {"In–As": 2.73, "K–As": 3.29, "Cs–Cs": 3.56}, "neighbours": {"Cs": "2 Cs at 3.56 Å, 4 As at 3.62 Å and 4 K at 4.18 Å", "K": "5 As (2 at 3.29, 2 at 3.75 and 1 at 3.95 Å), 2 In at 3.48 Å and 2 Cs at 4.18 Å", "In": "4 As at 2.73 Å and 4 K at 3.48 Å [InAs₄ tetrahedron, angles 98 to 118°]", "As": "2 In at 2.73 Å (82° apart), 4 K (2 at 3.29 and 2 at 3.75 Å) and 2 Cs at 3.62 Å"}, "shortest_distances_of_other_pairs_Å": {"In–In": 3.56}, "lowest_mixture_of_other_formulas": [{"formula": "K3InAs2", "space_group": "Ibam", "share_of_atoms": 0.5, "formation_energy_eV_per_atom": -0.604, "structure_is_by_analogy": true}, {"formula": "Cs2KInAs2", "space_group": "Ibam", "share_of_atoms": 0.5, "formation_energy_eV_per_atom": -0.659, "structure_is_from": "OQMD"}], "energy_above_that_mixture_meV_per_atom": 51}, "structure": {"cell": {"a": 8.684, "b": 13.983, "c": 7.124}, "sites": [["Cs", "4a", 0, 0, 0.25], ["K", "8j", 0.1797, 0.3172, 0], ["In", "4b", 0.5, 0, 0.25], ["As", "8j", 0.1752, 0.5997, 0]], "relaxed_in": "r²SCAN+rVV10", "before_relaxation": {"source": "a calculated one from the Open Quantum Materials Database", "space_group": "Ibam", "cell": {"a": 8.777, "b": 14.251, "c": 7.308}, "sites": [["Cs", "4a", 0, 0, 0.25], ["K", "8j", 0.1711, 0.3137, 0], ["In", "4b", 0.5, 0, 0.25], ["As", "8j", 0.1766, 0.5978, 0]]}}, "notes_on_the_results": {"notes": ["Through its 4 As, In shares edges with 2 In. That count leaves out Cs and K.", "No moments survive from a start with parallel spins.", "The band gap is direct, at Γ.", "At its size, the gap in r²SCAN+rVV10 is typically 20 to 40% too narrow, by our tests, and can be under half the real one."], "on_the_method": {"known_error": "On compounds with a large volume per atom in our tests, it missed measured formation enthalpies by 0.06 eV per atom and volumes by 1.7% on average. Its competing phases and elements may have used any of our builds. Put on one zero, their energies agreed within 0.13 meV per atom in nine of ten, but about one magnetic run in fifty ended in another state."}}, "run_times": {"relaxation_and_ground_state": ["The learned potential PET-MAD, first guess at the structure, which DFT may not use (12 atoms): 16 s on 4 vCPUs (Intel Xeon).", "r²SCAN+rVV10 single point (12 atoms, 24 k-points, spin-polarised): 21 s on 4 vCPUs (Intel Xeon).", "r²SCAN+rVV10 relaxation, 2 runs (12 atoms): 11 s (120 k-points, 2 steps) and 16 s (48 k-points, 6 steps) on 16 vCPUs (Intel Xeon).", "r²SCAN+rVV10 single point with band energies (12 atoms, 72 k-points, bands at 63 k-points): 17 s on 16 vCPUs (Intel Xeon).", "r²SCAN+rVV10 single point with band energies (12 atoms, 72 k-points, bands at 4 k-points): 29 s on 4 vCPUs (Intel Xeon).", "Together these used 16 vCPU-minutes."]}}